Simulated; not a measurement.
{"material": "amorphous Si₉₂Sr₈ oxide", "nominal_atomic_percent": {"O": 65.75, "Si": 31.51, "Sr": 2.74}, "how_its_cells_were_made": "The learned potential PET-MAD-S 1.6 cooled 6 melts of about 100 atoms (starting temperature 4100 to 4500 K) at 90 to 99 K/ps, with its pressure corrected to DFT's, to 45% of their starting temperature, and then to 300 K in a few ps. VASP, in r²SCAN+rVV10 without spin, then relaxed each glass's atoms and volume at 0 K. Springs kept the hot anions from pairing. So fast a quench leaves more disorder than a real glass has, and the composition may really crystallise or unmix.", "cell": "Number 1 of 6. One cell's values scatter about the glass's.", "atoms_in_the_cell": {"O": 65, "Si": 31, "Sr": 3}, "structure": {"method": "A learned potential's quench, last relaxed in r²SCAN+rVV10 by our DFT code.", "cubic_cell_side_angstrom": 11.404, "positions_angstrom": {"O": [[4.88, 8.16, 7.73], [4.74, 2.75, 10.39], [4.88, 7.17, 0.69], [4.81, 3.83, 6.04], [6.33, 7.64, 9.86], [5.39, 2.68, 3.79], [0.66, 6.81, 6.09], [7.54, 7.05, 2.23], [0.72, 6.19, 3.16], [7.71, 0.61, 9.15], [4.73, 10.57, 11.4], [3.82, 6.91, 9.78], [3.22, 5.51, 3.61], [2.17, 11.2, 11.12], [1.61, 3.84, 2.33], [6.79, 9.77, 8.49], [0.35, 1.43, 0.7], [10.19, 8.55, 6.72], [2.72, 8.77, 0.44], [9.61, 6.02, 6.74], [0.56, 9.69, 8.33], [7.22, 4.82, 3.95], [10.35, 1.14, 8.94], [9.27, 0.0, 11.11], [4.32, 1.26, 5.89], [0.77, 1.42, 3.27], [10.37, 7.65, 9.21], [2.46, 6.17, 1.19], [2.33, 7.59, 7.77], [7.05, 5.2, 6.72], [5.77, 5.2, 10.51], [3.29, 9.46, 9.44], [2.99, 4.45, 9.12], [7.36, 2.67, 2.24], [7.93, 0.17, 1.89], [10.47, 10.91, 2.02], [0.35, 0.37, 6.79], [0.26, 3.0, 7.55], [6.08, 3.55, 8.42], [9.44, 10.06, 8.82], [1.46, 9.37, 5.94], [3.22, 7.47, 5.34], [9.8, 5.05, 2.44], [8.44, 5.74, 9.0], [8.2, 1.17, 4.33], [2.89, 2.65, 4.27], [2.81, 11.02, 7.33], [9.79, 1.97, 2.31], [7.44, 0.1, 6.57], [8.51, 9.21, 0.98], [10.02, 7.03, 4.41], [10.67, 5.25, 10.29], [7.11, 2.65, 6.17], [9.56, 1.71, 6.5], [2.17, 2.4, 10.59], [3.5, 7.98, 2.78], [3.28, 2.0, 8.26], [8.76, 6.82, 11.29], [10.19, 7.59, 1.97], [7.32, 3.07, 10.79], [5.51, 6.84, 3.98], [5.27, 0.4, 8.15], [2.79, 1.6, 1.67], [7.51, 7.58, 7.43], [5.79, 4.88, 2.09]], "Si": [[6.38, 8.25, 8.36], [8.12, 1.43, 5.93], [3.31, 10.03, 10.98], [11.11, 1.02, 2.12], [9.25, 0.11, 9.48], [3.37, 7.54, 1.22], [8.15, 6.09, 7.46], [6.56, 6.05, 3.03], [6.24, 3.82, 6.85], [6.07, 3.69, 10.04], [3.89, 0.81, 7.4], [6.78, 11.28, 8.02], [1.98, 5.4, 2.55], [10.51, 6.34, 2.99], [4.32, 2.63, 5.03], [1.94, 1.28, 0.28], [2.06, 2.39, 2.92], [3.57, 8.07, 8.7], [1.29, 10.52, 7.11], [9.62, 6.38, 9.96], [10.5, 8.98, 8.27], [5.22, 6.68, 10.58], [3.3, 2.99, 9.56], [3.88, 6.95, 3.97], [1.93, 7.84, 6.22], [8.31, 1.49, 2.79], [9.11, 10.68, 1.14], [10.45, 7.14, 5.94], [10.91, 1.64, 7.44], [6.4, 3.7, 3.06], [8.74, 7.62, 1.28]], "Sr": [[6.2, 0.89, 11.4], [0.9, 5.06, 8.4], [9.45, 3.83, 0.46]]}}, "density": {"method": "The volume that VASP's r²SCAN+rVV10 gave after the learned potential's quench.", "known_error": "It was 4% from the measured density (root mean square) in 45 oxide glasses and dense films.", "g_per_cm3": 2.43}, "thermal_conductivity": {"method": "Calculated by the harmonic theory of Allen and Feldman, in r²SCAN+rVV10 without spin, by our plane-wave PAW DFT code. That relaxed the cell's atoms again at its volume, to 0.003 eV/Å, and found its force constants by perturbation theory, at 500 eV and Γ. They were interpolated to 4×4×4 wavevectors, with the long-ranged forces of the Born charges. A mode's diffusivity sums its couplings to the others by the heat flux, and we gave that sum's delta function a Gaussian's standard deviation of 1.5 meV, which is four spacings of the lower half of the modes. The modes have Bose–Einstein statistics, and the structure is frozen at every temperature. Anharmonicity, the long free paths of sound waves, any electrons' heat and a film's interfaces are left out.", "known_error": "It usually reads low, and it failed its check on films. For about 55 bulk oxide glasses at room temperature, it gave a median 0.8 of the measured value, and 0.65 to 1.1 for eight in ten. About a quarter of those were measured as diffusivities, which we multiplied by our own heat capacities. For 19 oxide and nitride films the median was 0.8 too, but that range was 0.5 to 1.6, and it predicted the changes between one laboratory's films no better than assuming none. In–Zn and In–Ga–Zn oxides read 0.45 to 0.75, and no oxide of Hf or Zr could be checked. Other temperatures are nearly unchecked, and the cold values can be much lower still, as Si₃N₄'s was at 100 K.", "at_300_k_w_per_m_k": 0.896, "along_x_y_and_z_at_300_k_w_per_m_k": [0.865, 0.891, 0.931], "by_temperature_w_per_m_k": {"100 K": 0.45, "150 K": 0.621, "200 K": 0.741, "250 K": 0.829, "300 K": 0.896, "400 K": 0.989, "500 K": 1.05, "600 K": 1.09}}, "dielectric_response": {"method": "Perturbation theory in r²SCAN+rVV10 by our DFT code, on a shifted 2×2×2 mesh, with the ions' part from the harmonic modes at Γ. One soft mode can dominate that part in a cell.", "known_error": "These weren't themselves checked against measurements. In 356 oxide cells both constants were a median 2% above those of a method in VASP, whose static constant erred by about 25% against measured oxides. That one was 1.6 to 1.8 times too high for five of nine films with much La or Zr, and only 0.4 to 0.6 of the four highest measured constants, those of Nb₂O₅, SrTa₂O₆, LaLuO₃ and a bismuth borate.", "electronic_dielectric_constant": 2.22, "static_dielectric_constant": 4.63, "mean_born_charges_e": {"O": -1.62, "Si": 3.18, "Sr": 2.38}}, "run_times": ["r²SCAN+rVV10 relaxation, perturbation theory with a field and Allen–Feldman sums in our DFT code (99 atoms): 401 s on 16 vCPUs (AMD EPYC)."]}